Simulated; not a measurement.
{"formula": "ScSeAt", "space_group": "Pmmn", "property": "relaxed structure and formation energy", "method": {"name": "r²SCAN+rVV10", "program": "our DFT code", "known_error": "On layered crystals in our tests, it missed measured formation enthalpies by 0.08 eV per atom and volumes by 1.9% on average."}, "notes": ["A learned potential took the relaxation's first steps, and DFT finished it. No distortion of lower symmetry was looked for, except any that an order of spins or orbitals brings, so the crystal may be unstable against one.", "The values with spin–orbit coupling rest on a further run, with no atom moved. All the others leave it out. In our tests on six compounds, our DFT code and VASP differed by 0.01 eV per atom on average in the coupling's effect on the formation energy.", "The hull is built from a list of measured and predicted phases of these elements, in the same method. Most of those were relaxed by a learned potential and then loosely by DFT, which in a few left the potential's cell as it was.", "Our list of phases has no other structure of this formula, so none was compared.", "Nearly all the compounds of At from which the hull is built are copies of like elements' compounds, so a missing competing phase is likelier than usual.", "Spin–orbit coupling, left out unless a result names it, is strong in At. In our r²SCAN tests it raised four astatides' formation energies by 0.2 eV per At atom, lowered KAtF₄'s by as much, and narrowed the astatides' gaps by up to 0.9 eV.", "Astatine has no stable isotope, so this crystal is radioactive.", "The gap in r²SCAN+rVV10 is typically 20 to 30% too narrow, by our tests.", "With spin–orbit coupling a gap in r²SCAN+rVV10 is usually too narrow, so it needn't be nearer the real one than the gap without."], "values": {"formation_energy_eV_per_atom": -1.615, "energy_above_hull_meV_per_atom": 0, "band_gap_eV": 1.44, "gap_is_direct": false, "least_direct_gap_eV": 1.54, "density_g_per_cm3": 5.73, "volume_Å3_per_atom": 32.23, "magnetic_order": "none", "formation_energy_with_spin_orbit_eV_per_atom": -1.553, "band_gap_with_spin_orbit_eV": 0.91, "least_direct_gap_with_spin_orbit_eV": 1.02, "dimensions_of_bonding": 2, "is_polar": false, "nearest_neighbours_Å": {"Sc–Se": 2.68, "Sc–At": 2.98}, "neighbours": {"Sc": "4 Se (2 at 2.68 and 2 at 2.70 Å) and 2 At at 2.98 Å [ScSe₄At₂ octahedron, angles 85 to 96°]", "Se": "4 Sc (2 at 2.68 and 2 at 2.70 Å)", "At": "2 Sc at 2.98 Å (85° apart)"}, "shortest_distances_of_other_pairs_Å": {"Sc–Sc": 3.91}, "lowest_mixture_of_other_formulas": [{"formula": "Sc2Se3", "space_group": "Fddd", "share_of_atoms": 0.556, "formation_energy_eV_per_atom": -1.976, "structure_is_from": "the Materials Project"}, {"formula": "ScAt3", "space_group": "R-3", "share_of_atoms": 0.444, "formation_energy_eV_per_atom": -1.157, "structure_is_by_analogy": true}], "energy_above_that_mixture_meV_per_atom": -4}, "structure": {"origin_choice": 2, "cell": {"a": 4.016, "b": 5.34, "c": 9.018}, "sites": [["Sc", "2a", 0.25, 0.25, 0.1123], ["Se", "2b", 0.25, 0.75, 0.0881], ["At", "2b", 0.25, 0.75, 0.6441]], "relaxed_in": "r²SCAN+rVV10", "before_relaxation": {"source": "a guess, made by putting other elements into another crystal's structure, with its cell estimated from like compounds, by learned potentials and a fit to DFT's volumes", "space_group": "Pmmn", "origin_choice": 2, "cell": {"a": 3.991, "b": 5.359, "c": 9.63}, "sites": [["Sc", "2a", 0.25, 0.25, 0.1072], ["Se", "2b", 0.25, 0.75, 0.0849], ["At", "2b", 0.25, 0.75, 0.6605]]}}, "notes_on_the_results": {"notes": ["Through its 4 Se, Sc shares edges with 4 Sc, and corners with 4 Sc (Sc–Se–Sc 96 to 171°). That count leaves out At.", "The strongest bonds, judged by their lengths, form layers, and the shortest contact between those is At–At at 4.23 Å.", "The formation energy is relative to hcp Sc (ferromagnetic in r²SCAN+rVV10, unlike the real metal; the moments lower that metal by about 40 meV per Sc atom), trigonal Se and solid At₂ (a calculated form, as the solid has never been made).", "The relaxed crystal is itself among the listed phases, one built by analogy with a form of ScSeI.", "No moments survive from a start with parallel spins.", "The band gap is indirect, from Γ to the zone-boundary point k = (0.5, 0, 0). The least direct gap lies at Γ. Here k is in the reciprocal axes of the conventional cell."]}, "run_times": {"relaxation_and_ground_state": ["The learned potential PET-MAD, first guess at the structure, which DFT may not use (6 atoms): 18 s on 4 vCPUs (AMD EPYC).", "Our DFT code, r²SCAN+rVV10 single point, 2 runs (6 atoms): 8 s (36 k-points) and 36 s (48 k-points, spin-polarised) on 4 vCPUs (Intel Xeon).", "Our DFT code, r²SCAN+rVV10 relaxation (6 atoms, 48 k-points, 23 steps): 6.8 min on 4 vCPUs (Intel Xeon).", "Our DFT code, r²SCAN+rVV10 relaxation (6 atoms, 210 k-points, 4 steps): 26 s on 16 vCPUs (Intel Xeon).", "Our DFT code, r²SCAN+rVV10 single point with band energies, 2 runs (6 atoms, 48 k-points): 10 s (bands at 21 k-points) and 19 s (bands at 85 k-points) on 4 vCPUs (Intel Xeon).", "Our DFT code, r²SCAN+rVV10+SOC single point with band energies (6 atoms, 36 k-points, bands at 13 k-points): 51 s on 4 vCPUs (Intel Xeon).", "Our DFT code, r²SCAN+rVV10+SOC single point with band energies (6 atoms, 36 k-points, with a search for the band edges over many further k-points): 2.9 min on 16 vCPUs (Intel Xeon).", "Together these used 90 vCPU-minutes."]}}